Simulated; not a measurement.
{"formula": "ScRuAl5", "space_group": "P4/mmm", "property": "relaxed structure and formation energy", "method": {"name": "r²SCAN", "program": "dft", "known_error": "On alloys and other crystals with few anions or none in our tests, it missed measured formation enthalpies by 0.05 eV per atom and volumes by 1.5% on average. Its competing phases and elements may have used any of our builds. Put on one zero, their energies agreed within 0.13 meV per atom in nine of ten, but about one magnetic run in fifty ended in another state."}, "notes": ["A learned potential took the relaxation's first steps, and DFT finished it. No distortion of lower symmetry was looked for, except any that an order of spins or orbitals brings, so the crystal may be unstable against one.", "The hull is built from a list of measured and predicted phases of these elements, in the same method. Most of those were relaxed by a learned potential and then loosely by DFT, which in a few left the potential's cell as it was.", "In our tests the cohesive energies of 22 transition metals missed by 0.4 eV per atom on average, and a compound carries its elements' errors in proportion.", "The states at the Fermi level are averaged over about 0.1 eV.", "A label such as Al1 counts that element's sites, in the structure's order.", "The formation energy is relative to hcp Sc (ferromagnetic in r²SCAN, unlike the real metal; the moments lower that metal by about 40 meV per Sc atom), hcp Ru and fcc Al.", "Our list of phases has no other structure of this formula, so none was compared."], "structure": {"cell": {"a": 4.203, "c": 6.713}, "sites": [["Sc", "1a", 0, 0, 0], ["Ru", "1b", 0, 0, 0.5], ["Al", "1c", 0.5, 0.5, 0], ["Al", "4i", 0, 0.5, 0.2998]], "relaxed_in": "r²SCAN", "before_relaxation": {"source": "a calculated one from the Alexandria database", "space_group": "P4/mmm", "cell": {"a": 4.226, "c": 6.738}, "sites": [["Sc", "1a", 0, 0, 0], ["Ru", "1b", 0, 0, 0.5], ["Al", "1c", 0.5, 0.5, 0], ["Al", "4i", 0, 0.5, 0.2992]]}}, "values": {"formation_energy_eV_per_atom": -0.563, "energy_above_hull_meV_per_atom": 41, "cohesive_energy_eV_per_atom": 4.6, "band_gap_eV": 0.0, "states_at_fermi_level_per_eV_per_atom": 0.35, "unenhanced_sommerfeld_coefficient_mJ_per_K2_per_mol_of_atoms": 0.82, "density_g_per_cm3": 3.93, "volume_Å3_per_atom": 16.94, "magnetic_order": "none", "dimensions_of_bonding": 3, "is_polar": false, "nearest_neighbours_Å": {"Ru–Al": 2.49, "Al–Al": 2.69, "Sc–Al": 2.91}, "neighbours": {"Sc": "12 Al (8 at 2.91 and 4 at 2.97 Å) and 2 Ru at 3.36 Å", "Ru": "8 Al at 2.49 Å and 2 Sc at 3.36 Å", "Al1": "8 Al at 2.91 Å and 4 Sc at 2.97 Å [cuboctahedron]", "Al2": "2 Ru at 2.49 Å, 7 Al (1 at 2.69, 2 at 2.91 and 4 at 2.97 Å) and 2 Sc at 2.91 Å"}, "lowest_mixture_of_other_formulas": [{"formula": "ScAl3", "space_group": "Pm-3m", "share_of_atoms": 0.571, "formation_energy_eV_per_atom": -0.481, "structure_is_from": "the Materials Project"}, {"formula": "RuAl2", "space_group": "Fddd", "share_of_atoms": 0.429, "formation_energy_eV_per_atom": -0.769, "structure_is_from": "the Materials Project"}], "energy_above_that_mixture_meV_per_atom": 41}, "notes_on_the_results": {"notes": ["No lower state came from starting with parallel or opposed spins."]}, "run_times": {"relaxation_and_ground_state": ["The learned potential PET-MAD, first guess at the structure, which DFT may not use (7 atoms): 12 s on 4 vCPUs (Intel Xeon).", "r²SCAN single point, 10 runs: from 7 s (7 atoms, 294 k-points, light settings) to 22 s (14 atoms, 144 k-points, spin-polarised, light settings) on 4 vCPUs (Intel Xeon), summing to 2.2 min.", "r²SCAN relaxation (7 atoms, 384 k-points, 6 steps): 16 s on 4 vCPUs (Intel Xeon).", "r²SCAN single point with band energies (7 atoms, 384 k-points, bands at 186 k-points): 18 s on 4 vCPUs (Intel Xeon).", "Together these used 12 vCPU-minutes."]}}